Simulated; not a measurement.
{"formula": "Tb2ZrSe5", "space_group": "Pnma", "property": "relaxed structure and formation energy", "method": {"name": "r²SCAN", "program": "our DFT code", "known_error": "On compounds of trivalent lanthanides with 4f in the core in our tests, it missed measured volumes by 1.5% and five formation enthalpies by 0.1 eV per atom on average. Its competing phases and elements may have used any of our builds. Put on one zero, their energies agreed within 0.13 meV per atom in nine of ten, but about one magnetic run in fifty ended in another state."}, "notes": ["A learned potential took the relaxation's first steps, and DFT finished it. No distortion of lower symmetry was looked for, except any that an order of spins or orbitals brings, so the crystal may be unstable against one.", "The hull is built from a list of measured and predicted phases of these elements, in the same method. Most of those were relaxed by a learned potential and then loosely by DFT, which in a few left the potential's cell as it was.", "A label such as Se1 counts that element's sites, in the structure's order.", "Our list of phases has no other structure of this formula, so none was compared.", "Tb is calculated as trivalent, with its 4f electrons held in the core, so their moment and levels are left out. Its PAW file is pslibrary's, regenerated with an added f projector that was set by agreement with VASP.", "Holding 4f in the core leaves false steps in formation energy from one lanthanide to the next. The energy above the hull mostly cancels these steps. A frozen 4f shell overstates the lanthanides' contraction. In our r²SCAN tests against measured cells, insulators' volumes were typically 2% too large with Pr or Nd and 1 to 2% too small with Dy to Tm, against 0.5% too large with Y, La or Lu.", "The gap in r²SCAN is typically 20 to 30% too narrow, by our tests."], "values": {"formation_energy_eV_per_atom": -1.942, "energy_above_hull_meV_per_atom": 24, "band_gap_eV": 1.18, "gap_is_direct": true, "least_direct_gap_eV": 1.18, "density_g_per_cm3": 7.11, "volume_Å3_per_atom": 23.48, "magnetic_order_without_4f_moments": "none", "dimensions_of_bonding": 3, "is_polar": false, "nearest_neighbours_Å": {"Zr–Se": 2.64, "Tb–Se": 2.94}, "neighbours": {"Tb": "8 Se at 2.94 to 3.12 Å", "Zr": "7 Se at 2.64 to 2.86 Å", "Se1": "1 Zr at 2.74 Å and 4 Tb (2 at 2.95 and 2 at 2.98 Å)", "Se2": "1 Zr at 2.86 Å and 4 Tb (2 at 3.00 and 2 at 3.12 Å)", "Se3": "1 Zr at 2.82 Å and 4 Tb (2 at 3.00 and 2 at 3.03 Å)", "Se4": "2 Zr at 2.64 and 2.79 Å and 2 Tb at 2.94 and 2.96 Å"}, "shortest_distances_of_other_pairs_Å": {"Tb–Tb": 3.98}, "lowest_mixture_of_other_formulas": [{"formula": "Tb2Se3", "space_group": "Fddd", "share_of_atoms": 0.625, "formation_energy_eV_per_atom": -2.201, "structure_is_by_analogy": true}, {"formula": "ZrSe2", "space_group": "P-3m1", "share_of_atoms": 0.375, "formation_energy_eV_per_atom": -1.577, "structure_is_from": "the Materials Project"}], "energy_above_that_mixture_meV_per_atom": 24}, "structure": {"cell": {"a": 12.194, "b": 8.086, "c": 7.622}, "sites": [["Tb", "8d", 0.1798, 0.004, 0.0203], ["Zr", "4c", 0.4951, 0.25, 0.0792], ["Se", "4c", 0.2082, 0.25, 0.308], ["Se", "4c", 0.32, 0.25, 0.8291], ["Se", "4c", 0.4971, 0.25, 0.4497], ["Se", "8d", 0.0955, 0.0373, 0.66]], "relaxed_in": "r²SCAN", "before_relaxation": {"source": "a calculated one from the Materials Project", "space_group": "Pnma", "cell": {"a": 12.202, "b": 8.087, "c": 7.628}, "sites": [["Tb", "8d", 0.1799, 0.0041, 0.0199], ["Zr", "4c", 0.4952, 0.25, 0.0791], ["Se", "4c", 0.2082, 0.25, 0.3082], ["Se", "4c", 0.32, 0.25, 0.829], ["Se", "4c", 0.4973, 0.25, 0.4494], ["Se", "8d", 0.0956, 0.0371, 0.6599]]}}, "notes_on_the_results": {"notes": ["Through its 8 Se, Tb shares faces with 4 Tb, edges with 1 Tb and 4 Zr, and corners with 6 Tb and 2 Zr. Through its 7 Se, Zr shares edges with 8 Tb and 2 Zr, and corners with 4 Tb.", "The formation energy is relative to hcp Tb (taken without spin, though weak 5d moments would lower that metal by about 20 meV per atom in r²SCAN with 4f frozen), ω-Zr (lower in r²SCAN than its usual form) and trigonal Se.", "The relaxed crystal is itself among the listed phases, one from the Materials Project, and the Materials Project or the COD lists a sample in its space group.", "No moments survive from a start with parallel spins.", "The band gap is direct, at Γ."]}, "run_times": {"relaxation_and_ground_state": ["The learned potential PET-OMat, first guess at the structure, which DFT may not use (32 atoms): 11 s on 4 vCPUs (AMD EPYC).", "Our DFT code, r²SCAN single point, 2 runs (32 atoms): 16 s (18 k-points, spin-polarised) and 23 s (75 k-points) on 16 vCPUs (Intel Xeon).", "Our DFT code, r²SCAN relaxation (32 atoms, 18 k-points, 5 steps): 22 s on 16 vCPUs (Intel Xeon).", "Our DFT code, r²SCAN single point with band energies, 2 runs (32 atoms, 18 k-points): 20 s (bands at 5 k-points) and 40 s (bands at 60 k-points) on 16 vCPUs (Intel Xeon).", "Together these used 33 vCPU-minutes."]}}